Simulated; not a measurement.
{"formula": "TlCu2AsBr6", "space_group": "R-3", "property": "spin–orbit splittings at the band edges", "method": {"name": "r²SCAN with spin–orbit coupling", "program": "dft", "known_error": "In our tests on 11 semiconductors with no atom heavier than tellurium, r²SCAN's split-off energies were typically 5% under the measured ones (in Carrier and Wei, arXiv:cond-mat/0403409), while its gaps are usually too narrow, and its spin splittings have had only one test against measurement (Sakano et al., arXiv:1205.3005)."}, "notes": ["The bands, and so the gap, were made self-consistent with spin–orbit coupling, with no atom moved.", "The crystal has an inversion, which with time reversal keeps every level twofold, so no band's spins are split.", "The remaining notes are on the crystal's structure and ground state.", "r²SCAN binds monovalent Cu in halides too weakly against divalent Cu and the metal, by 0.3 to 0.5 eV for each Cu atom in our tests against measurement. So it makes the real CuCl, CuBr and CuI unstable, and halides with less Cu too stable.", "r²SCAN+rVV10 puts Cu's and Ag's filled d levels too high, so such a compound's gap is typically 1 to 2 eV too narrow, and can close.", "With spin–orbit coupling a gap in r²SCAN+rVV10 is usually too narrow, so it needn't be nearer the real one than the gap without."], "structure": {"cell": {"a": 7.08, "c": 20.605}, "sites": [["Tl", "3a", 0, 0, 0], ["Cu", "6c", 0, 0, 0.2316], ["As", "3b", 0, 0, 0.5], ["Br", "18f", 0.0136, 0.373, 0.0916]], "relaxed_in": "r²SCAN+rVV10", "starting_structure": "a calculated one from the Alexandria database"}, "values": {"r²SCAN_gap_without_the_coupling_eV": 1.67, "r²SCAN_gap_with_the_coupling_eV": 1.57, "valence_top_at": "Γ", "conduction_bottom_at": "Γ", "valence_spin_splitting_meV": 0, "valence_spin_splitting_coefficient_α_eV_Å": 0, "conduction_spin_splitting_meV": 0, "conduction_spin_splitting_coefficient_α_eV_Å": 0}, "ground_state": {"method": "r²SCAN+rVV10", "program": "dft", "energy_above_hull_meV_per_atom": 86, "magnetic_order": "none"}, "notes_on_the_results": {"notes": ["Without the coupling, neither edge is a threefold level that lies clear of the other bands, so no split-off energy is given."]}, "run_times": {"this_property": ["r²SCAN single point, 2 runs (10 atoms): 8 s (50 k-points) and 15 s (162 k-points) on 4 vCPUs (Intel Xeon).", "r²SCAN single point with band energies, 2 runs (10 atoms, 50 k-points): 8 s (bands at 17 k-points) and 11 s (bands at 37 k-points) on 4 vCPUs (Intel Xeon).", "r²SCAN+SOC single point with band energies (10 atoms, 50 k-points, with a search for the band edges over many further k-points): 14 s on 16 vCPUs (Intel Xeon).", "Together these used 6.5 vCPU-minutes."]}}